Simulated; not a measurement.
{"formula": "CsCuNpS3", "space_group": "Cmcm", "property": "refractive index and optical absorption", "method": {"name": "r²SCAN+rVV10 by independent particles, moved to HSE06's gap, without excitons, local fields, phonons or spin–orbit coupling", "program": "dft", "known_error": "We have no test on magnets, and in our tests on 54 other crystals with direct gaps over 1.2 eV, it missed the refractive index measured below the gap by 3% on average."}, "notes": ["Spin–orbit coupling, which is left out, splits a partly filled f shell, and may change the gap and this spectrum markedly.", "The onsets share the error of HSE06's gap. We have no test on such magnets, and in our tests on four magnetic dioxides of actinides HSE06 missed the measured gap by 0.3 eV on average.", "Coordinates of k are in the reciprocal axes of the conventional cell.", "The remaining notes are on the crystal's structure and ground state.", "A partly filled 5f shell has several states in r²SCAN, and a calculation can end in one that is up to 0.1 eV per atom above the lowest, with another gap and another ranking of the magnetic orders.", "The ground state's moments on neptunium are the spins alone, without the orbital moments that spin–orbit coupling brings. The real moments on neptunium, and their order, may be quite different, or they may vanish.", "r²SCAN puts the filled 5f levels of neptunium too high and the empty ones too low, so the real gap may be much wider than r²SCAN's.", "r²SCAN+rVV10 can choose the wrong magnetic order, or give one to a crystal that really has none."], "caution": "The crystal's structure or ground state is in some doubt; see the notes after the results.", "values": {"refractive_index_at_long_wavelengths": 2.41, "electronic_permittivity": 5.81, "refractive_index_at_589_nm": 2.76, "refractive_index_at_589_nm_by_polarisation": {"along a": 2.94, "along b": 2.3, "along c": 2.99}, "birefringence_at_long_wavelengths": 0.366, "birefringence_at_589_nm": 0.694, "abbe_number": null, "onset_of_direct_absorption_at_1_per_μm_eV": 2.21, "onset_above_band_gap_eV": 0.17, "onset_of_direct_absorption_at_10_per_μm_eV": 2.45, "direct_absorption_at_589_nm_per_μm": 0, "efficiency_of_an_ideal_solar_cell_0.5_μm_thick_by_direct_absorption_percent": 16.8}, "structure": {"cell": {"a": 3.984, "b": 15.132, "c": 10.293}, "sites": [["Cs", "4c", 0, 0.2602, 0.25], ["Cu", "4c", 0, 0.5354, 0.25], ["Np", "4a", 0, 0, 0], ["S", "4c", 0, 0.9489, 0.25], ["S", "8f", 0, 0.3856, 0.5598]], "relaxed_in": "r²SCAN+rVV10", "starting_structure": "a measured one from the Crystallography Open Database"}, "ground_state": {"method": "r²SCAN+rVV10", "program": "dft", "energy_above_hull_meV_per_atom": 0, "magnetic_order": "ferromagnetic", "kind_of_order_is_decided_in_this_method": false}, "notes_on_the_results": {"notes": ["Every transition is moved up by 1.18 eV, which makes the least direct gap 2.07 eV, as in HSE06. The band gap in HSE06 is 2.04 eV, and without phonons nothing is absorbed between the two.", "The transition across r²SCAN+rVV10's least direct gap, at the zone-boundary point k = (0, 1, 0), is forbidden or nearly so: its Kane energy 2|p|²/m is under 0.01 eV. The first transition at that point whose mean Kane energy is 1 eV or more lies 1.19 eV higher.", "Some polarisation reaches 1 per μm at 2.19 eV, and at 2.29 eV all of them do, a spread of 0.10 eV. By axis, it is first reached at 2.19 eV along a, 2.29 eV along b and 2.23 eV along c.", "Up to 9 eV, the mean ε₂, smoothed, has peaks of 3.8 at 2.6 eV, 3.5 at 3.9 eV, 4.1 at 4.8 eV and 5.5 at 6.3 eV.", "The mean index rises by 0.0757 from 656 to 486 nm, for an Abbe number of 23.3, which doesn't count, since the crystal absorbs at or near those wavelengths.", "Sunlight (AM1.5G) offers 13.7 mA/cm² above the band gap of 2.04 eV, of which a film 500 nm thick on a mirror, with no reflection at its front, absorbs 10.5. With only the radiative loss of a perfect absorber with that gap, a film's efficiency would be 16.8%. That is as uncertain as the absorption near the edge.", "The shift exceeds the gap that it corrects, so the strength of the absorption near the edge is uncertain. Where that absorption is strong, the index is uncertain too, even at long wavelengths. In a magnet one shift for all transitions is crude, and those within an ion's own shell, which colour many such crystals, are missing. With Np, spin–orbit coupling could lower the edge by anything from almost nothing to about 1.2 eV, depending on which states form it. If p, d or f levels of Np form a band edge, spin–orbit coupling mixes them, which can brighten a weak or forbidden transition, though not one that parity forbids, and can shrink the spread between polarisations. r²SCAN+rVV10 misplaces the f levels of Np, so the transitions from or to them are unreliable.", "The remaining notes are on the crystal's structure and ground state.", "The magnetic order is undecided, since the states that were compared may fill their orbitals differently."]}, "run_times": {"this_property": ["HSE06 single point with band energies, with its SCF unconverged (12 atoms, 24 k-points, bands at 7 k-points, spin-polarised): 53 s on 16 vCPUs (AMD EPYC).", "HSE06 single point with band energies, 2 runs (12 atoms, 24 k-points, bands at 7 k-points, spin-polarised): 3.8 to 7.3 min each on 16 vCPUs (AMD EPYC).", "PBEsol+U single point, 2 runs (12 atoms, 10 k-points, spin-polarised): 8 to 16 s each on 4 vCPUs (AMD EPYC).", "PBEsol+U search for the lowest filling of the orbitals (12 atoms, 10 k-points, spin-polarised, light settings): 40 s on 4 vCPUs (AMD EPYC).", "r²SCAN+rVV10 single point with independent-particle optics, 2 runs (12 atoms, 120 k-points, spin-polarised): 5.5 min (1 k-point for the optics, 43 empty bands) and 11 min (81 empty bands) on 16 vCPUs.", "Together these used 7.7 vCPU-hours."]}}